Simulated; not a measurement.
{"formula": "Mo4GaSnC2", "space_group": "P-6m2", "property": "orbital make-up of the electronic states", "method": {"name": "r²SCAN, with Löwdin's projections of the states", "program": "our DFT code", "known_error": "In our tests on 61 crystals, our DFT code and VASP agreed within 0.05 eV on a centre and 1 point on a share nine times in ten, but another choice of orbitals often changes a share by 10 to 60% of itself, and typically moves a centre by 0.1 eV, or by 0.3 for an early metal's d and 0.7 for a metal's p."}, "notes": ["Our DFT code projects the states on free atoms' orbitals, made orthogonal by Löwdin's method, and our own script averages over energy, so counts and shares are approximate.", "A shell's centre is the mean energy of the middle 80% of its filled states, over all its element's atoms, and its marks are the means around their 10% and 90% points. Its count includes its share of the bonds, so a formally empty shell has one too.", "Energies are from the Fermi level, and states are counted down to −17 eV. A shell may have gaps between its marks, so its centre is a mean and needn't be a level. Weight in a distant band can pull a mark far out, and the centre too.", "Densities of states are of both spins, and are converged to about 5%, except beside narrow peaks and in dips. Those at the Fermi level are averaged over about 0.1 eV, so beside a steep edge they take in its tail.", "The rest of the states lies in shells that aren't named, such as most elements' outer s, or in no orbital, as between the atoms. Most metals' empty p shells aren't projected on, so their neighbours' counts and shares take in part of that weight.", "These states are calculated without spin–orbit coupling, which would split Sn 5p.", "The remaining notes are on the crystal's structure and ground state.", "r²SCAN puts grey tin, the reference for Sn, about 0.1 eV per atom too far below white tin, the metal (against the real difference in Mehl et al., arXiv:2010.07168). So a metal's formation energy can be about 0.1 eV too high for each Sn atom, as our fit to measured intermetallics also finds, with a wide scatter. That changes its energy above the hull only where elemental Sn is a competing phase."], "structure": {"cell": {"a": 3.141, "c": 13.111}, "sites": [["Mo", "2g", 0, 0, 0.3243], ["Mo", "2h", "1/3", "2/3", 0.1552], ["Ga", "1a", 0, 0, 0], ["Sn", "1d", "1/3", "2/3", 0.5], ["C", "2i", "2/3", "1/3", 0.2414]], "relaxed_in": "r²SCAN", "starting_structure": "a calculated one from the Open Quantum Materials Database"}, "values": {"filled_shells": {"Mo 4d": {"electrons_per_atom": 5.2, "centre_eV": -3.43, "lower_mark_eV": -7.8, "upper_mark_eV": -0.5}, "Ga 4s": {"electrons_per_atom": 1.1, "centre_eV": -6.81, "lower_mark_eV": -9.1, "upper_mark_eV": -3.7}, "Ga 4p": {"electrons_per_atom": 2.1, "centre_eV": -3.41, "lower_mark_eV": -7.7, "upper_mark_eV": -1.2}, "Sn 5s": {"electrons_per_atom": 1.3, "centre_eV": -8.1, "lower_mark_eV": -11.1, "upper_mark_eV": -3.2}, "Sn 5p": {"electrons_per_atom": 2.6, "centre_eV": -4.19, "lower_mark_eV": null, "upper_mark_eV": -1.4}, "C 2p": {"electrons_per_atom": 3.1, "centre_eV": -5.61, "lower_mark_eV": -6.9, "upper_mark_eV": -3.6}}, "states_at_the_fermi_level_per_eV_per_atom": 0.59, "mean_states_per_eV_per_atom_in_ranges_from_the_fermi_level": {"−1.5 to 0 eV": 0.52, "−0.3 to 0 eV": 0.6, "0 to 0.3 eV": 0.61, "0 to 1.5 eV": 0.74}, "shares_at_the_fermi_level_percent": {"Mo 4d": 80, "C 2p": 5, "Sn 5p": 4, "Ga 4p": 4, "Sn 5s": 1, "Ga 4s": 1, "the rest": 4}, "states_at_the_fermi_level_per_eV_per_atom_of_its_element": {"Mo 4d": 0.94, "Ga 4s": 0.035, "Ga 4p": 0.21, "Sn 5s": 0.06, "Sn 5p": 0.21, "C 2p": 0.12}}, "ground_state": {"method": "r²SCAN", "program": "our DFT code", "energy_above_hull_meV_per_atom": 110, "magnetic_order": "none"}, "notes_on_the_results": {"notes": ["Part of Sn 5p lies far down, among the s bands, which pull its lower mark down to −8.8 eV, so that isn't given as a value.", "Within 1.5 eV of the Fermi level the density of states, per eV and atom and averaged over about 0.1 eV, is highest (1.01) at +1.15 eV. Within 1.5 eV of the Fermi level it is lowest (0.38) at −1.05 eV."]}, "run_times": {"this_property": ["Our DFT code, r²SCAN single point with density of states (8 atoms, 507 k-points, 2,880-point k-mesh for the density of states): 59 s on 4 vCPUs (Intel Xeon)."]}}